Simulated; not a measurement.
{"formula": "MgZr2S4", "space_group": "P2/m", "property": "optical response and colour of a metal", "method": {"name": "r²SCAN", "program": "dft", "known_error": "In our tests on 21 metals, its reflectance near 633 nm missed the measured one by 4 percentage points in the median, but by 19 to 28 in copper, TiN and AuAl₂, and in an earlier test by 38 in VN."}, "notes": ["The spectrum is that of independent particles, without local fields or spin–orbit coupling. The free electrons' damping isn't calculated, but taken as 0.1 eV. The transitions between bands are smeared by 0.1 eV, and their lifetimes, which would smooth peaks and dips, are left out.", "A reflectance is a flat surface's at normal incidence, and the colour is that of its mirror reflection in daylight. They and ε are means over polarisations. The film is free-standing and has that mean ε, and the sunlight is AM1.5G. The sphere is far smaller than the wavelength, and a value for a range is a mean over photon energy. The dip is the lowest clear local minimum from 390 to 750 nm, and its place is only rough.", "The lowest plasmon is taken as the first energy at which ε₁ rises through zero with an ε₂ under 2, or under 5 if that zero is sharp. The strongest peak of energy loss can lie far higher."], "values": {"unscreened_plasma_energy_of_free_electrons_eV": 3.57, "least_unscreened_plasma_energy_over_polarisations_eV": 1.17, "polarisation_of_plasmon_and_onset": "in the direction in which the crystal conducts best", "lowest_plasmon_eV": 1.88, "interband_onset_eV": null, "width_of_clear_window_above_plasmon_eV": 0.5, "reflectance_percent": {"450 nm": 32, "550 nm": 16, "633 nm": 9, "650 nm": 12}, "permittivity_at_633_nm": {"ε1": 3.1, "ε2": 0.71}, "dip_in_reflectance": {"wavelength_nm": 630, "reflectance_percent": 9}, "interband_ε2": {"0.5 eV": 19, "0.75 eV": 5.0, "1 eV": 2.6, "1.25 eV": 1.6, "1.5 eV": 1.0, "2 eV": 0.51, "3 eV": 4.3, "5 eV": 5.9}, "colour_CIELAB": {"L*": 47, "a*": -4, "b*": -24, "C*": 25}, "sunlight_absorbed_by_an_opaque_piece_percent": 58, "daylight_through_a_10_nm_film_percent": 85, "width_of_hyperbolic_range_eV": 1.19, "absorption_of_a_small_sphere_in_water_um2_per_um3": {"400 to 700 nm": 9.8, "700 to 1350 nm": 23}, "mean_interband_ε2_from_800_to_2500_nm": 4.0}, "structure": {"cell": {"a": 6.182, "b": 3.611, "c": 6.333, "beta": 90.89}, "sites": [["Mg", "1a", 0, 0, 0], ["Zr", "1c", 0, 0, 0.5], ["Zr", "1h", 0.5, 0.5, 0.5], ["S", "2m", 0.3309, 0, 0.2567], ["S", "2n", 0.1686, 0.5, 0.7557]], "relaxed_in": "r²SCAN", "starting_structure": "a calculated one from the Alexandria database"}, "ground_state": {"method": "r²SCAN", "program": "dft", "energy_above_hull_meV_per_atom": 74, "magnetic_order": "none"}, "notes_on_the_results": {"notes": ["The free electrons' plasma energy is 3.57 eV (4.7 along a, 3.8 along b and 1.2 along c). The plasmon is given for light polarised in the direction in which the crystal conducts best. With the transitions between bands, the lowest plasmon lies at 1.88 eV, where that polarisation's ε₁ rises through zero and ε₂, with the free electrons' part, is 0.88.", "Up to 8 eV, the mean ε₂ of the transitions between bands has local peaks of 7.0 at 2.8 eV and 12 at 6.2 eV. For light polarised in the direction in which the crystal conducts best, the ε₂ of the transitions between bands is already over 1 at 0.3 eV, the lowest energy that is looked at, so no onset is given. But it falls under 1 higher up. Counting only energies below 5 eV, it stays there longest from 1.55 eV, and that stretch ends at 2.38 eV. It stays under 1 from the plasmon up to 2.38 eV, which is a clear window of 0.50 eV.", "At 633 nm, by axis, ε is 0.83 + 0.78i along a, 1.2 + 0.64i along b and 7.3 + 0.71i along c. Depending on the polarisation, the reflectance runs from 2 to 21%, a contrast of 19 points.", "Between 0.5 and 5 eV, a small sphere of it in water absorbs with its most prominent peak at 1.59 eV, where its cross-section for each volume is 88 μm² per μm³ and ε is −3.3 + 1.1i for the polarisation that absorbs most. The sphere's plasmon needs ε₁ near −3.5 and a small ε₂.", "From 0.59 eV to 1.78 eV the crystal is hyperbolic: ε₁ is negative for one polarisation and positive for another, and in both larger in size than ε₂. The loss matters least at 1.22 eV, where ε is −11 + 2.9i along b and 6.1 + 1.6i along c. Its lower end is set by the positive ε₁, and just beyond it ε is 2.7 + 2.9i along c. Its upper end is set by the negative ε₁, and just beyond it ε is −0.95 + 0.99i along a."]}, "run_times": {"this_property": ["r²SCAN single point with independent-particle optics (7 atoms, 400 k-points, 200-point k-mesh for the optics, 81 bands, k·p interpolation between the k-points): 31 s on 4 vCPUs (AMD EPYC)."]}}